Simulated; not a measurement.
{"formula": "Sr2MgGe2O7", "space_group": "P-42_1m", "property": "Seebeck coefficient against doping and temperature", "of": {"carriers": "electrons"}, "method": {"name": "Boltzmann equation at a constant relaxation time, on r²SCAN's bands with spin–orbit coupling", "program": "The DFT code and BoltzTraP2 26.3.1", "known_error": "In our only tests with gaps over 1 eV in r²SCAN, on three oxides and TiCoSb, whose gaps reach 2.2 eV, it fell short of all 14 measured coefficients, typically by a third. Our checks add no k-points between the lines that a note describes, so a value can occasionally be off by several times what they show, above all where many bands cross near an edge, as in a supercell."}, "notes": ["Each mass is that of one parabolic band with as many electrons and the same conductivity or Seebeck coefficient.", "The values without an axis are for grains of all orientations side by side.", "While one sign of carrier conducts, the coefficient depends on how the relaxation time changes with energy, and not on its length. The second set of values has scattering in proportion to the density of states, which in doped crystals missed measurements by more, nearly always falling short, and sometimes had the wrong sign.", "The highest power factor is sought among the dopings of 10¹⁷ to 10²¹ per cm³ that give the coefficient the carriers' own sign, and leave the Fermi level within 0.5 eV of the gap.", "Doping only moves the Fermi level in the static crystal's bands, which is crude at 10²¹ per cm³. Phonon drag and polarons are left out, and whether the crystal can be so doped or so heated isn't calculated.", "The remaining notes are on the crystal's structure and ground state.", "The gap in r²SCAN is typically 20 to 30% too narrow, by our tests."], "caution": "Some of these results are doubtful; see the notes after them.", "structure": {"cell": {"a": 8.175, "c": 5.318}, "sites": [["Sr", "4e", 0.1652, 0.6652, 0.4917], ["Mg", "2a", 0, 0, 0], ["Ge", "4e", 0.3572, 0.8572, 0.0505], ["O", "2c", 0, 0.5, 0.817], ["O", "4e", 0.3615, 0.8615, 0.7261], ["O", "8f", 0.0816, 0.1783, 0.7949]], "relaxed_in": "r²SCAN", "starting_structure": "a calculated one from the Materials Project"}, "values": {"net_doping_per_cm3": [1e+18, 1e+19, 1e+20, 1e+21], "seebeck_coefficient_microvolt_per_K": {"300 K": [-384, -195, -59, null], "600 K": [-474, -279, -111, null], "900 K": [-528, -332, -151, null]}, "seebeck_coefficient_with_scattering_by_density_of_states_microvolt_per_K": {"300 K": [-339, -155, -36, null], "600 K": [-426, -233, -75, null], "900 K": [-478, -282, -108, null]}, "seebeck_coefficient_by_axis_microvolt_per_K": {"a": {"300 K": [-384, -195, -59, null], "600 K": [-474, -280, -111, null], "900 K": [-528, -332, -151, null]}, "c": {"300 K": [-384, -195, -59, null], "600 K": [-474, -279, -110, null], "900 K": [-528, -331, -150, null]}}, "conductivity_over_relaxation_time_1e18_per_ohm_m_s": {"300 K": [0.065, 0.64, 6.1, null], "600 K": [0.063, 0.62, 6.0, null], "900 K": [0.061, 0.6, 5.8, null]}, "conductivity_over_relaxation_time_by_axis_1e18_per_ohm_m_s": {"a": {"300 K": [0.065, 0.65, 6.1, null], "600 K": [0.063, 0.63, 6.0, null], "900 K": [0.061, 0.61, 5.9, null]}, "c": {"300 K": [0.064, 0.64, 6.0, null], "600 K": [0.062, 0.62, 5.9, null], "900 K": [0.06, 0.6, 5.7, null]}}, "fermi_level_above_the_conduction_band_bottom_eV": {"300 K": [-0.05, 0.02, 0.17, null], "600 K": [-0.15, -0.03, 0.16, null], "900 K": [-0.28, -0.1, 0.14, null]}, "conductivity_mass_in_electron_masses": {"300 K": [0.44, 0.44, 0.46, null], "600 K": [0.45, 0.45, 0.47, null], "900 K": [0.46, 0.47, 0.48, null]}, "seebeck_mass_in_electron_masses": {"300 K": [0.43, 0.43, 0.43, null], "600 K": [0.43, 0.43, 0.44, null], "900 K": [0.44, 0.44, 0.44, null]}, "highest_power_factor_over_relaxation_time_1e10_W_per_m_K2_s": {"300 K": 2.7, "600 K": 7.4, "900 K": 13}, "doping_at_that_power_factor_per_cm3": {"300 K": 3e+19, "600 K": 7e+19, "900 K": 1e+20}, "seebeck_coefficient_at_that_power_factor_microvolt_per_K": {"300 K": -130, "600 K": -134, "900 K": -136}, "gap_of_these_bands_eV": 4.38}, "ground_state": {"method": "r²SCAN", "program": "dft", "energy_above_hull_meV_per_atom": 0, "magnetic_order": "none"}, "notes_on_the_results": {"notes": ["The bands have a gap of 4.38 eV, against a gap of 4.38 eV without spin–orbit coupling.", "Within 0.3 eV of their bottom, the conduction bands have minima at Γ (one valley).", "The sums count the calculated bands' states within 1.2 eV of the band edges, with BoltzTraP2's limit on the Fermi function's argument (fd._FD_XMAX) set to 60. For the second set, our script finds the mean squared velocity at each energy in bins of 0.005 meV, on up to eight randomly shifted k-meshes.", "BoltzTraP2 interpolated the bands from 229 k-points that symmetry leaves distinct, and misses further points near the edges by about 1 meV. The crystal's lattice planes lie up to 8.2 Å apart, so each k-point near a band edge was put on a line of 20 across the zone, at right angles to those planes. As a check, the sums were repeated with lines of half as many, with other random shifts. That changes the given tables of Seebeck coefficients and conductivities by 2% or less, with a coefficient's size taken as at least 86 μV/K and at most 500.", "A null Seebeck coefficient at one doping is where the Fermi level would lie over 0.5 eV beyond the gap, which wasn't calculated."]}, "run_times": {"this_property": ["r²SCAN+SOC single point with band energies, 4 runs (24 atoms, 24 k-points): from 29 s (bands at 5 k-points) to 5.2 min (bands at 189 k-points) on 16 vCPUs, summing to 8.3 min.", "BoltzTraP2, band interpolation and Boltzmann transport, 2 runs (24 atoms, 46 bands): 33 s (125 irreducible k-points) and 37 s (229 irreducible k-points) on 4 vCPUs (AMD EPYC).", "BoltzTraP2, band interpolation and search for valleys (24 atoms, 46 bands, 46 irreducible k-points): 3 s on 4 vCPUs (AMD EPYC).", "Together these used 2.3 vCPU-hours."]}}